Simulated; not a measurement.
{"material": "amorphous SiO₂/largely crystalline HfO₂ with an oxide layer of 75% Gd and 25% Ra", "family": "dipole layers between amorphous silica and largely crystalline hafnia", "design": {"dopant": "Gd", "codopant": "Ra", "share": 25}, "added_cations_1e14_per_cm2": {"Gd": 5.44, "Ra": 1.81}, "method": "Learned potentials made this structure. NEP89 quenched the two films, and PET-MAD relaxed them, and then, with every mass set to 25 u, melted the middle of the stack at 5000 K, held it at 3200 K for 4.5 ps, cooled it to 1400 K in 9 ps and then to 100 K, and relaxed it. r²SCAN in VASP at 420 eV (PAW, Γ point, dipole correction) then relaxed it for up to 12 steps, towards 0.12 eV/Å. Atoms tagged 0 stayed where the potentials put them, and those tagged 2 moved as one body. A threshold shift is the vacuum step of a blank, which is the same stack with a layer of HfO₂, less this stack's. The learned potential is poor for open 4f shells, so it melted Y in place of Gd, and only the DFT relaxation tells the two apart. There Gd is trivalent, with its 4f electrons held in the core, so their levels are left out of the gap. Our DFT code has no PAW file of Eu, Gd or Yb with 4f in the core, so VASP calculated these cells. The undoped ones are our DFT code's.", "check_against_measurements": "This method missed its check: for six elements, differences between mean shifts were 0.32 V off, where 0.25 was allowed and predicting no change gives 0.44. That supports a large change's direction, and not its size. The other quantities are unchecked. Measured with Gd alone, in other stacks: about −0.35 V from a cap of unknown dose, though +0.11 V without the gate's silicon overlayer (Caraveo-Frescas et al., Applied Physics Letters, 2012). No measured shift was compared for Ra.", "limits": "There is no silicon channel, gate metal or fixed charge, and the layer was put at the interface by hand. The potentials have no explicit long-range electrostatics. PET-MAD's energies favour large dipoles more than r²SCAN's do, so it probably exaggerates differences between layers. The slab's free faces can set its gap. The melt's height is fixed by an assumed volume for each oxide, which the added thickness mostly repeats.", "note": "This is one small glass. Its step scatters from glass to glass by 0.6 to 1.2 V, depending on the layer, so only the mean of many is a prediction. A state's shares are of its weight inside VASP's PAW spheres, and another division would give other shares.", "zero_of_the_shifts": "The blank only adds HfO₂ to HfO₂, which should shift nothing, yet its vacuum step lies 0.26 ± 0.05 V from that of the stack with no layer, for an unknown cause. So the zero of these shifts is unsure by about that much, and those from the blank were mostly more negative than the measured ones.", "threshold_shift_of_all_cells_V": {"mean": -0.665, "standard_error": 0.073, "cells": 128, "mean_from_the_stack_with_no_layer": -0.4}, "r2SCAN": {"vacuum_step_hafnia_less_silica_eV": -0.441, "slab_gap_eV": 4.121, "highest_filled_state_shares": {"O": 0.9, "Si": 0.0, "Hf": 0.03, "Gd": 0.06, "Ra": 0.01}, "lowest_empty_state_shares": {"O": 0.29, "Si": 0.08, "Hf": 0.05, "Gd": 0.5, "Ra": 0.08}, "threshold_shift_V": -1.109, "largest_force_left_eV_per_angstrom": 0.24, "dopants": {"Gd": {"effective_coordination_number": 4.9, "oxygen_bond_angstrom": 2.253, "share_of_its_oxygens_on_Si": 0.58, "share_of_its_oxygens_on_Hf": 0.54}, "Ra": {"effective_coordination_number": 6.02, "oxygen_bond_angstrom": 2.796, "share_of_its_oxygens_on_Si": 0.23, "share_of_its_oxygens_on_Hf": 0.77}}, "Si_O_Si_bridges": 41, "oxygens_on_one_Si": 14, "O_O_bonds": 0}, "structure_from_the_learned_potentials": {"cell_angstrom": [10.5, 10.5, 30.0], "elements": "O O Si O O O O O O O Si O O O Si Si O O Si Si O O Si Si O O Si O Si Si O Si Si Si Si Si O Si Si O Si O Si O O O O O Si O O O O O O Si O O O O O O O Si O O Si O O O O O Hf O O Hf O O O O O Hf Hf Hf O Hf O O O O Hf O O O Hf O O Hf Hf O O O O O O O Hf O O O Hf Hf Hf O O O O O O O O Hf O O O Hf Hf Hf O Hf O Hf O O Hf O O O O Hf Hf Hf O O O O O O Gd O Gd O O O O Ra O Gd Gd O Gd Gd Ra", "tags": "0101110100101101000010010111110001110000000001010000111101111101111110002112122122111122222122111122112112122111211221212211211212222112112212211111111111111111111", "positions_angstrom": [[8.918, 8.432, 8.614], [0.346, 9.118, 15.523], [9.775, 1.052, 7.38], [7.912, 10.08, 10.359], [9.687, 8.161, 11.033], [5.697, 0.421, 11.333], [4.837, 8.443, 8.212], [1.063, 6.831, 14.187], [6.283, 1.078, 8.828], [0.777, 1.049, 6.793], [5.226, 5.318, 14.01], [5.702, 6.305, 5.784], [0.951, 10.038, 10.556], [4.92, 6.634, 10.223], [7.134, 6.383, 6.656], [0.157, 8.233, 14.201], [3.78, 4.45, 5.529], [2.109, 9.531, 5.668], [1.842, 8.138, 6.509], [5.511, 2.351, 8.182], [6.474, 5.496, 15.019], [2.535, 3.349, 7.482], [4.111, 5.93, 6.179], [7.964, 3.798, 10.674], [6.579, 3.515, 7.959], [4.971, 3.828, 13.529], [0.587, 1.092, 10.143], [2.829, 5.358, 12.276], [0.712, 8.578, 11.248], [8.387, 8.542, 10.149], [4.159, 5.885, 7.803], [8.142, 3.76, 7.682], [2.794, 3.078, 9.052], [3.055, 2.364, 16.331], [1.912, 5.512, 10.972], [10.481, 3.57, 12.028], [8.94, 2.442, 7.081], [2.239, 0.499, 6.366], [9.228, 8.556, 7.023], [8.087, 7.658, 6.254], [5.133, 6.892, 8.646], [8.111, 5.044, 6.656], [3.501, 2.99, 6.218], [4.367, 2.756, 9.251], [4.866, 2.257, 6.708], [0.084, 2.075, 11.328], [2.849, 6.98, 5.86], [6.805, 4.903, 10.916], [3.508, 9.333, 8.541], [3.264, 0.193, 7.647], [6.653, 6.576, 8.198], [2.259, 8.384, 8.078], [7.256, 7.545, 10.788], [1.704, 7.252, 10.922], [0.439, 4.872, 11.141], [4.145, 10.458, 11.491], [0.204, 7.961, 6.566], [2.519, 4.532, 9.798], [7.471, 2.259, 10.738], [5.572, 6.414, 12.722], [4.195, 9.299, 12.65], [3.715, 2.072, 19.542], [8.663, 4.085, 9.192], [6.871, 0.822, 10.318], [3.622, 9.776, 10.092], [8.876, 3.917, 12.046], [6.201, 6.37, 11.205], [1.891, 1.857, 9.566], [2.651, 3.809, 15.72], [9.102, 10.183, 6.771], [2.8, 1.732, 5.435], [9.939, 0.973, 9.0], [10.392, 7.952, 24.138], [3.256, 8.695, 15.251], [10.363, 1.967, 19.204], [6.892, 2.704, 24.14], [1.552, 5.116, 20.896], [1.645, 3.997, 24.512], [3.392, 1.229, 22.751], [5.129, 4.708, 20.859], [10.391, 9.203, 22.554], [3.392, 2.702, 24.138], [5.115, 0.911, 18.372], [1.653, 6.335, 19.201], [8.641, 1.502, 17.361], [8.726, 6.145, 18.799], [8.642, 1.558, 24.565], [3.392, 6.48, 22.753], [6.893, 6.479, 22.752], [8.641, 9.247, 24.512], [8.643, 5.366, 23.04], [8.761, 10.167, 20.735], [10.393, 6.481, 22.749], [1.641, 1.556, 24.563], [0.132, 9.01, 20.373], [5.518, 10.381, 16.572], [6.874, 10.26, 18.86], [10.369, 3.631, 20.515], [3.392, 7.953, 24.14], [5.142, 1.556, 24.564], [1.762, 7.807, 20.742], [0.617, 9.932, 18.641], [10.392, 1.23, 22.752], [6.494, 2.224, 19.344], [8.682, 5.183, 20.841], [5.143, 6.806, 24.564], [1.507, 5.405, 15.502], [6.891, 9.202, 22.556], [10.391, 3.954, 22.558], [0.84, 3.54, 13.373], [6.686, 9.008, 20.474], [8.315, 1.218, 19.334], [6.894, 7.952, 24.139], [5.072, 10.341, 20.854], [7.73, 7.709, 19.43], [5.138, 3.997, 24.513], [8.639, 3.999, 24.514], [1.697, 10.361, 20.918], [6.892, 1.23, 22.753], [7.157, 4.864, 18.668], [8.645, 6.806, 24.565], [5.142, 0.116, 23.04], [5.128, 7.791, 20.343], [1.625, 2.614, 20.759], [3.392, 3.953, 22.554], [1.835, 1.143, 19.331], [6.952, 3.925, 20.404], [1.641, 0.117, 23.037], [10.348, 7.374, 19.19], [5.142, 5.367, 23.04], [5.142, 9.247, 24.513], [8.641, 0.118, 23.039], [6.892, 3.952, 22.556], [3.073, 7.702, 18.645], [3.497, 8.911, 20.354], [1.64, 9.247, 24.51], [3.046, 4.874, 18.781], [8.445, 6.691, 16.889], [3.392, 9.201, 22.555], [10.392, 2.703, 24.14], [3.303, 3.809, 20.433], [1.641, 5.367, 23.04], [1.641, 6.806, 24.565], [3.074, 1.465, 14.969], [1.79, 1.89, 17.286], [8.562, 2.637, 20.767], [0.933, 8.865, 12.856], [1.51, 6.572, 17.03], [4.424, 10.321, 14.723], [3.341, 1.21, 12.085], [10.261, 2.887, 17.191], [9.115, 7.781, 14.094], [10.217, 4.588, 15.742], [3.364, 10.24, 18.633], [3.889, 6.002, 14.719], [5.073, 6.111, 17.558], [4.473, 2.349, 17.056], [3.139, 7.453, 13.243], [3.023, 3.017, 13.214], [10.364, 4.652, 18.712], [8.569, 5.866, 14.971], [2.006, 8.871, 17.041], [8.23, 9.391, 16.603]]}, "structure_after_r2SCAN": {"cell_angstrom": [10.5, 10.5, 30.0], "elements": "O O Si O O O O O O O Si O O O Si Si O O Si Si O O Si Si O O Si O Si Si O Si Si Si Si Si O Si Si O Si O Si O O O O O Si O O O O O O Si O O O O O O O Si O O Si O O O O O Hf O O Hf O O O O O Hf Hf Hf O Hf O O O O Hf O O O Hf O O Hf Hf O O O O O O O Hf O O O Hf Hf Hf O O O O O O O O Hf O O O Hf Hf Hf O Hf O Hf O O Hf O O O O Hf Hf Hf O O O O O O Gd O Gd O O O O Ra O Gd Gd O Gd Gd Ra", "tags": "0101110100101101000010010111110001110000000001010000111101111101111110002112122122111122222122111122112112122111211221212211211212222112112212211111111111111111111", "positions_angstrom": [[8.918, 8.432, 8.614], [0.625, 8.915, 15.453], [9.775, 1.052, 7.38], [7.918, 10.076, 10.365], [9.715, 8.158, 11.019], [5.713, 0.466, 11.324], [4.837, 8.443, 8.212], [1.277, 6.652, 14.139], [6.283, 1.078, 8.828], [0.777, 1.049, 6.793], [5.36, 5.196, 13.986], [5.702, 6.305, 5.784], [0.975, 10.002, 10.527], [4.957, 6.622, 10.226], [7.134, 6.383, 6.656], [0.353, 8.026, 14.157], [3.78, 4.45, 5.529], [2.109, 9.531, 5.668], [1.842, 8.138, 6.509], [5.511, 2.351, 8.182], [6.598, 5.429, 14.984], [2.535, 3.349, 7.482], [4.111, 5.93, 6.179], [8.015, 3.789, 10.694], [6.579, 3.515, 7.959], [5.192, 3.722, 13.418], [0.61, 1.056, 10.134], [2.93, 5.31, 12.159], [0.762, 8.52, 11.199], [8.408, 8.541, 10.156], [4.159, 5.885, 7.803], [8.142, 3.76, 7.682], [2.794, 3.078, 9.052], [3.407, 2.038, 16.221], [1.947, 5.493, 10.916], [10.563, 3.517, 12.004], [8.94, 2.442, 7.081], [2.239, 0.499, 6.366], [9.228, 8.556, 7.023], [8.087, 7.658, 6.254], [5.133, 6.892, 8.646], [8.111, 5.044, 6.656], [3.501, 2.99, 6.218], [4.367, 2.756, 9.251], [4.866, 2.257, 6.708], [0.089, 2.013, 11.328], [2.849, 6.98, 5.86], [6.869, 4.902, 10.938], [3.508, 9.333, 8.541], [3.264, 0.193, 7.647], [6.653, 6.576, 8.198], [2.259, 8.384, 8.078], [7.277, 7.545, 10.792], [1.71, 7.193, 10.787], [0.489, 4.817, 11.107], [4.167, 10.458, 11.448], [0.204, 7.961, 6.566], [2.519, 4.542, 9.715], [7.522, 2.252, 10.739], [5.619, 6.381, 12.732], [4.295, 9.284, 12.561], [4.164, 1.76, 19.374], [8.663, 4.085, 9.192], [6.894, 0.832, 10.313], [3.638, 9.75, 10.073], [8.953, 3.884, 12.054], [6.238, 6.358, 11.211], [1.877, 1.856, 9.527], [2.751, 3.458, 15.748], [9.102, 10.183, 6.771], [2.8, 1.732, 5.435], [9.939, 0.973, 9.0], [10.866, 7.57, 23.965], [3.596, 8.553, 15.099], [10.828, 1.651, 19.054], [7.366, 2.322, 23.967], [2.019, 4.765, 20.748], [2.119, 3.615, 24.339], [3.866, 0.847, 22.578], [5.604, 4.35, 20.667], [10.864, 8.822, 22.381], [3.866, 2.321, 23.965], [5.556, 0.579, 18.283], [2.093, 6.0, 19.061], [9.064, 1.207, 17.234], [9.201, 5.8, 18.634], [9.116, 1.176, 24.392], [3.866, 6.098, 22.58], [7.367, 6.097, 22.579], [9.115, 8.865, 24.339], [9.116, 4.985, 22.867], [9.223, 9.807, 20.598], [10.867, 6.099, 22.576], [2.115, 1.174, 24.39], [0.582, 8.648, 20.252], [5.955, 10.022, 16.528], [7.34, 9.918, 18.747], [10.83, 3.297, 20.348], [3.866, 7.571, 23.966], [5.616, 1.175, 24.391], [2.22, 7.456, 20.6], [1.012, 9.621, 18.556], [10.866, 0.848, 22.579], [6.954, 1.866, 19.206], [9.164, 4.811, 20.691], [5.617, 6.425, 24.391], [1.807, 5.187, 15.404], [7.365, 8.82, 22.383], [10.865, 3.572, 22.385], [0.971, 3.484, 13.313], [7.153, 8.654, 20.319], [8.789, 0.874, 19.184], [7.368, 7.57, 23.966], [5.53, 9.98, 20.698], [8.153, 7.277, 19.372], [5.612, 3.616, 24.34], [9.113, 3.617, 24.341], [2.162, 10.002, 20.773], [7.366, 0.848, 22.58], [7.705, 4.452, 18.513], [9.118, 6.424, 24.392], [5.616, -0.266, 22.866], [5.576, 7.46, 20.141], [2.091, 2.286, 20.597], [3.866, 3.571, 22.381], [2.279, 0.805, 19.223], [7.434, 3.556, 20.242], [2.115, -0.265, 22.864], [10.779, 7.029, 19.1], [5.616, 4.985, 22.867], [5.615, 8.865, 24.34], [9.115, -0.264, 22.866], [7.366, 3.57, 22.383], [3.482, 7.38, 18.496], [3.938, 8.556, 20.195], [2.114, 8.866, 24.337], [3.49, 4.564, 18.639], [8.755, 6.434, 16.786], [3.866, 8.82, 22.382], [10.866, 2.321, 23.967], [3.761, 3.485, 20.268], [2.115, 4.985, 22.867], [2.115, 6.425, 24.392], [3.443, 1.263, 14.775], [2.222, 1.383, 17.158], [9.033, 2.283, 20.601], [1.054, 8.718, 12.797], [1.834, 6.316, 16.926], [4.887, 10.16, 14.679], [3.296, 1.204, 11.902], [10.745, 2.541, 16.979], [9.315, 7.565, 14.042], [10.504, 4.385, 15.676], [3.808, 9.911, 18.535], [3.927, 5.716, 14.648], [5.608, 5.92, 17.676], [4.86, 1.942, 16.869], [3.314, 7.379, 13.178], [3.188, 2.931, 13.161], [10.856, 4.336, 18.566], [8.792, 5.573, 14.873], [2.353, 8.605, 16.949], [8.562, 9.11, 16.46]]}, "run_times": ["melt and quench of 2 cells with the learned potential PET-MAD, 64 runs (163 atoms): 2,218 to 5,334 s each on 4 vCPUs (AMD EPYC, Intel Xeon).", "r²SCAN relaxation in VASP, 128 runs (163 atoms): 1,166 to 4,806 s each on 16 vCPUs (AMD EPYC, Intel Xeon).", "HSE06 single point in VASP, 4 runs (163 atoms): 1,309 to 2,585 s each on 16 vCPUs (AMD EPYC, Intel Xeon)."]}